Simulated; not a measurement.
{"formula": "Cd4ZnO5", "space_group": "R3m", "property": "Raman spectrum", "method": {"name": "harmonic modes at Γ, from force constants, Born charges and Raman tensors by perturbation theory in r²SCAN, with Placzek's formula for a powder's areas at 532 nm and 300 K, off resonance", "program": "The DFT code, with our own scripts for the modes, their symmetries and their areas", "known_error": "In our tests on 40 insulators, half of 110 measured Raman lines were met within 1.4%, and nine in ten within 7%."}, "notes": ["Strongest means of largest area. Widths aren't calculated, and a narrow line may stand taller.", "Only a few kinds of bond are examined in naming a mode's motion, so it may also stretch others.", "Polar modes are given at their transverse frequencies, with only the Raman area that is scattered within about 15 cm⁻¹ of those. Their longitudinal and oblique waves scatter at other frequencies, and are left out of the lines, the total and the shares.", "The remaining notes are on the crystal's structure and ground state.", "The gap of an oxide of Zn, Cd, In or tetravalent Sn in r²SCAN is often half the real one."], "caution": "Some of these results are doubtful; see the notes after them.", "values": {"lines_allowed_by_symmetry": 18, "strongest_line_cm-1": null, "strongest_line_percent_of_area": null, "strongest_line_efficiency_1e-9_per_cm_per_sr": null, "total_efficiency_1e-9_per_cm_per_sr": null, "lines": [{"frequency_cm-1": 26, "symmetry": "E", "area_percent_of_strongest": null, "kinetic_energy_and_motion": "Cd 74%"}, {"frequency_cm-1": 28, "symmetry": "E", "area_percent_of_strongest": null, "kinetic_energy_and_motion": "Cd 89%"}, {"frequency_cm-1": 37, "symmetry": "E", "area_percent_of_strongest": null, "kinetic_energy_and_motion": "Cd 87%"}, {"frequency_cm-1": 65, "symmetry": "E", "area_percent_of_strongest": null, "kinetic_energy_and_motion": "Zn 58%, Cd 30%"}, {"frequency_cm-1": 112, "symmetry": "A1", "area_percent_of_strongest": null, "kinetic_energy_and_motion": "Cd 91%"}, {"frequency_cm-1": 122, "symmetry": "A1", "area_percent_of_strongest": null, "kinetic_energy_and_motion": "Cd 69%, Zn 21%"}, {"frequency_cm-1": 181, "symmetry": "A1", "area_percent_of_strongest": null, "kinetic_energy_and_motion": "Cd 98%"}, {"frequency_cm-1": 205, "symmetry": "A1", "area_percent_of_strongest": null, "kinetic_energy_and_motion": "Zn 53%, Cd 41%"}, {"frequency_cm-1": 262, "symmetry": "E", "area_percent_of_strongest": null, "kinetic_energy_and_motion": "O 84%, Zn 15%; stretches Zn–O"}, {"frequency_cm-1": 352, "symmetry": "E", "area_percent_of_strongest": null, "kinetic_energy_and_motion": "O 88%"}, {"frequency_cm-1": 362, "symmetry": "E", "area_percent_of_strongest": null, "kinetic_energy_and_motion": "O 89%"}, {"frequency_cm-1": 373, "symmetry": "A1", "area_percent_of_strongest": null, "kinetic_energy_and_motion": "O 86%"}, {"frequency_cm-1": 374, "symmetry": "E", "area_percent_of_strongest": null, "kinetic_energy_and_motion": "O 89%"}, {"frequency_cm-1": 386, "symmetry": "E", "area_percent_of_strongest": null, "kinetic_energy_and_motion": "O 90%"}, {"frequency_cm-1": 484, "symmetry": "A1", "area_percent_of_strongest": null, "kinetic_energy_and_motion": "O 93%"}, {"frequency_cm-1": 498, "symmetry": "A1", "area_percent_of_strongest": null, "kinetic_energy_and_motion": "O 93%"}, {"frequency_cm-1": 499, "symmetry": "A1", "area_percent_of_strongest": null, "kinetic_energy_and_motion": "O 97%"}, {"frequency_cm-1": 550, "symmetry": "A1", "area_percent_of_strongest": null, "kinetic_energy_and_motion": "O 91%; stretches Zn–O"}], "optical_modes_by_where_symmetry_allows_them": {"Raman and infrared": "9A1 + 9E"}, "mean_electronic_permittivity": null}, "structure": {"cell": {"a": 3.489, "c": 43.648}, "sites": [["Cd", "3a", 0, 0, 0], ["Cd", "3a", 0, 0, 0.1951], ["Cd", "3a", 0, 0, 0.4025], ["Cd", "3a", 0, 0, 0.5975], ["Zn", "3a", 0, 0, 0.7985], ["O", "3a", 0, 0, 0.0499], ["O", "3a", 0, 0, 0.245], ["O", "3a", 0, 0, 0.4529], ["O", "3a", 0, 0, 0.6475], ["O", "3a", 0, 0, 0.8428]], "relaxed_in": "r²SCAN", "starting_structure": "a calculated one from the Alexandria database"}, "ground_state": {"method": "r²SCAN", "program": "dft", "energy_above_hull_meV_per_atom": 110, "magnetic_order": "none"}, "notes_on_the_results": {"notes": ["In r²SCAN the crystal has almost no gap, so any laser would be in resonance.", "In r²SCAN the least direct gap is only 0.13 eV, under our limit of 0.3 eV, below which the response to a field may not be converged.", "In r²SCAN the least direct gap is only 0.13 eV, under our limit of 0.7 eV, below which a response of third order depends strongly on the gap, and may not be converged. So the lines' areas, the permittivity and any longitudinal frequency are unsettled, and nothing that rests on them counts as a value.", "Its lines under 50 cm⁻¹ aren't counted among the strongest, in the shares or in the efficiencies. They lie close to the laser's own line, and their areas go nearly as the inverse square of an unsure frequency. As calculated, and in percent of the strongest line above 50 cm⁻¹, those areas are 4 at 26, 1 at 28 and under 1 at 37 cm⁻¹.", "By the unsettled areas, the line of largest area above 50 cm⁻¹, at 484 cm⁻¹ and of symmetry A1, has an efficiency of 142625 × 10⁻⁹ per cm and steradian, and 41% of the area of all the transverse lines above 50 cm⁻¹. Together, they have 347062 × 10⁻⁹ per cm and steradian.", "In the vibration at 484 cm⁻¹, with the largest move of an atom taken as 0.1 Å, the first-order changes of length include 0.00 to +0.03 Å for Zn–O (1.94 to 2.08 Å long, and changing most at 2.08) and −0.11 to +0.05 Å for Cd–O (2.18 to 2.20 Å long, and changing most at 2.20).", "For the three strongest lines above 50 cm⁻¹ by the unsettled areas, the sites with at least 15% of the kinetic energy are: O3 (64%) in the A1 line at 484 cm⁻¹; O5 (81%) in the A1 line at 550 cm⁻¹; O4 (41%), O2 (28%) and O1 (17%) in the E line at 352 cm⁻¹. An element's sites are numbered in the structure's order.", "With a least direct gap of only 0.13 eV in r²SCAN, the Raman strengths are rough, and in our test a gap of 1.2 eV gave ZnO the wrong strongest line. They grow fast as a gap narrows, so any error in the gap shows in them, and a laser of 2.33 eV that is near the real gap, or above it, gives other strengths, by resonance.", "A separate calculation of its harmonic spectrum, by frozen waves, found no imaginary mode at its own wavevectors."]}, "run_times": {"this_property": ["r²SCAN DFPT Γ-point phonons with their ground state, 2 runs (10 atoms): 34 s (242 k-points) and 2.3 min (1,323 k-points) on 16 vCPUs (AMD EPYC).", "r²SCAN DFPT Γ-point phonons, permittivity and Born charges with their ground state (10 atoms, 242 k-points, 3,872-point k-mesh for the density and further k-points of its own for the field's response): 4.4 min on 16 vCPUs (Intel Xeon).", "r²SCAN DFPT Raman tensors and χ⁽²⁾ with their ground state (10 atoms, 100 k-points, 3,125-point k-mesh for the density and further k-points of its own for the field's response): 17 min on 16 vCPUs (AMD EPYC).", "Together these used 6.5 vCPU-hours."]}}